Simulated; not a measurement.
{"formula": "Mn2RuSi", "space_group": "F-43m", "property": "optical response and colour of a metal", "method": {"name": "r²SCAN", "program": "dft", "known_error": "In our tests on 21 metals, its reflectance near 633 nm missed the measured one by 4 percentage points in the median, but by 19 to 28 in copper, TiN and AuAl₂, and in an earlier test by 38 in VN."}, "notes": ["The spectrum is that of independent particles, without local fields or spin–orbit coupling. The free electrons' damping isn't calculated, but taken as 0.1 eV. The transitions between bands are smeared by 0.1 eV, and their lifetimes, which would smooth peaks and dips, are left out.", "A reflectance is a flat surface's at normal incidence, and the colour is that of its mirror reflection in daylight. They and ε are means over polarisations. The film is free-standing and has that mean ε, and the sunlight is AM1.5G. The sphere is far smaller than the wavelength, and a value for a range is a mean over photon energy. The dip is the lowest clear local minimum from 390 to 750 nm, and its place is only rough.", "These are the figures of the magnetic order that is given, and can change much with that order. The plasma energy and colour can be far off if the moments are false. Its magnetic order, with its orbitals, has less symmetry than the structure, and so adds to any difference between polarisations. Domains, or warmth, would average that part out.", "The lowest plasmon is taken as the first energy at which ε₁ rises through zero with an ε₂ under 2, or under 5 if that zero is sharp. The strongest peak of energy loss can lie far higher. Over 8 eV ε₁ often grazes zero, so the plasmon can be many eV wide, and another zero could have counted. Its energy hasn't been tested against measurement.", "The remaining notes are on the crystal's structure and ground state.", "r²SCAN can give a metal moments that are too large, or that the real one lacks, and can choose the wrong order.", "r²SCAN's large moments on Mn made several metals' volumes over 5% too large in our tests."], "caution": "The crystal's structure or ground state is in some doubt; see the notes after the results.", "values": {"unscreened_plasma_energy_of_free_electrons_eV": 2.41, "polarisation_of_plasmon_and_onset": "in the direction in which the crystal conducts best", "lowest_plasmon_eV": 20.24, "interband_onset_eV": null, "reflectance_percent": {"450 nm": 52, "550 nm": 49, "633 nm": 51, "650 nm": 51}, "permittivity_at_633_nm": {"ε1": 7.3, "ε2": 22}, "dip_in_reflectance": {"wavelength_nm": 570, "reflectance_percent": 47}, "interband_ε2": {"0.5 eV": 51, "0.75 eV": 44, "1 eV": 31, "1.25 eV": 35, "1.5 eV": 24, "2 eV": 22, "3 eV": 17, "5 eV": 11}, "colour_CIELAB": {"L*": 76, "a*": -1, "b*": -2, "C*": 2}, "sunlight_absorbed_by_an_opaque_piece_percent": 46, "daylight_through_a_10_nm_film_percent": 20, "width_of_hyperbolic_range_eV": null, "absorption_of_a_small_sphere_in_water_um2_per_um3": {"400 to 700 nm": 11, "700 to 1350 nm": 4.5}, "mean_interband_ε2_from_800_to_2500_nm": 35}, "structure": {"cell": {"a": 5.88}, "sites": [["Mn", "4a", 0, 0, 0], ["Mn", "4c", 0.25, 0.25, 0.25], ["Ru", "4b", 0.5, 0.5, 0.5], ["Si", "4d", 0.75, 0.75, 0.75]], "relaxed_in": "r²SCAN", "starting_structure": "a calculated one from the Materials Project"}, "ground_state": {"method": "r²SCAN", "program": "dft", "energy_above_hull_meV_per_atom": 58, "magnetic_order": "antiferromagnetic"}, "notes_on_the_results": {"notes": ["The free electrons' plasma energy is 2.41 eV (2.6 at 55° from c, 2.3 at 37° from c and 2.3 at 39° from a). The plasmon is given for light polarised in the direction in which the crystal conducts best. That polarisation's ε₁ first rises through zero at 0.23 eV, but with an ε₂ of 127 that is too damped to count as a plasmon. The lowest zero that is sharp, or has little loss, is the plasmon at 20.24 eV.", "For light polarised in the direction in which the crystal conducts best, the ε₂ of the transitions between bands is already over 1 at 0.3 eV, the lowest energy that is looked at, so no onset is given. A clear window, in which it stays under 1 just above the plasmon, is looked for only where the plasmon lies under 5 eV.", "At 633 nm, depending on the polarisation, the reflectance runs from 48 to 53%, a contrast of 6 points by the unrounded values.", "Between 0.5 and 5 eV, a small sphere of it in water absorbs with its most prominent peak at 2.12 eV, where its cross-section for each volume is 9.4 μm² per μm³ and ε is 5.0 + 14i for the polarisation that absorbs most. By 5 eV that cross-section has risen further, to 50. The sphere's plasmon needs ε₁ near −3.5 and a small ε₂.", "From 1.13 eV to 1.58 eV, ε₁ is negative for one polarisation and positive for another, and that is the widest of several such stretches. But to count as hyperbolic it has to be larger in size than ε₂ in both, and no such range is 0.05 eV wide. Within that stretch it comes nearest at 1.48 eV, where ε is −4.2 + 21i at 55° from c and 10 + 27i at 36° from b.", "The order of its spins splits polarisations that the structure makes alike, so its contrast between polarisations and any hyperbolic range may owe something to that order, and aren't given as values.", "The remaining notes are on the crystal's structure and ground state.", "In its magnetic order, a distortion strains the crystal by up to 0.6% and shifts atoms by up to 0.04 Å, which is averaged out in the structure that is given."]}, "run_times": {"this_property": ["r²SCAN single point with independent-particle optics (8 atoms, 864 k-points, 63 empty bands, spin-polarised): 44 min on 4 vCPUs (AMD EPYC)."]}}